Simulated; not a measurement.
{"material": "amorphous Zr₅₄La₃₁Hf₁₅ oxide", "nominal_atomic_percent": {"Hf": 5.27, "La": 10.9, "O": 64.85, "Zr": 18.98}, "how_its_cells_were_made": "The learned potential PET-MAD-S 1.6 cooled 6 melts of about 100 atoms (starting temperature 4100 to 4400 K) at 90 to 98 K/ps, with its pressure corrected to DFT's, to 45% of their starting temperature, and then to 300 K in a few ps. VASP, in r²SCAN+rVV10 without spin, then relaxed each glass's atoms and volume at 0 K. Springs kept the hot anions from pairing. So fast a quench leaves more disorder than a real glass has, and the composition may really crystallise or unmix.", "cell": "Number 5 of 6. One cell's values scatter about the glass's.", "atoms_in_the_cell": {"Hf": 5, "La": 10, "O": 63, "Zr": 19}, "structure": {"method": "A learned potential's quench, last relaxed in r²SCAN+rVV10 by our DFT code.", "cubic_cell_side_angstrom": 11.082, "positions_angstrom": {"Hf": [[3.02, 2.11, 5.17], [6.78, 5.08, 4.49], [6.64, 9.44, 11.01], [3.07, 5.32, 4.6], [8.72, 2.98, 7.19]], "La": [[5.21, 0.11, 7.15], [6.29, 7.42, 7.15], [9.63, 10.56, 2.5], [4.7, 3.45, 1.91], [10.97, 3.87, 4.58], [6.17, 6.02, 10.56], [1.25, 2.88, 8.28], [8.99, 4.17, 1.11], [0.32, 0.03, 6.21], [0.68, 8.78, 0.16]], "O": [[7.76, 5.66, 2.64], [2.64, 0.63, 1.51], [5.58, 10.73, 1.14], [5.07, 10.23, 9.62], [3.76, 9.42, 2.66], [2.09, 3.56, 1.09], [1.91, 7.45, 1.72], [8.28, 1.95, 8.84], [8.91, 7.22, 7.63], [0.02, 5.51, 0.09], [4.03, 5.67, 1.25], [9.3, 4.58, 8.06], [1.97, 3.89, 5.76], [9.63, 9.5, 6.59], [8.29, 1.95, 0.37], [2.14, 8.09, 8.09], [9.64, 2.74, 3.0], [3.23, 6.26, 6.42], [0.61, 8.02, 5.53], [1.39, 1.33, 4.16], [2.46, 10.13, 5.36], [10.91, 2.55, 10.3], [10.27, 6.2, 4.39], [7.95, 9.02, 1.4], [2.22, 1.32, 6.91], [10.36, 10.87, 8.66], [5.49, 1.86, 8.61], [10.52, 2.39, 6.67], [2.89, 7.41, 4.14], [2.41, 1.45, 10.07], [3.55, 3.52, 3.84], [5.02, 8.06, 0.26], [8.19, 10.47, 10.17], [10.26, 8.06, 9.68], [9.63, 0.46, 4.66], [6.08, 9.89, 5.15], [4.74, 2.32, 6.18], [7.1, 8.11, 9.48], [7.4, 0.28, 3.38], [2.43, 6.77, 10.3], [6.56, 3.26, 3.49], [4.38, 8.91, 7.3], [4.96, 2.0, 0.1], [5.92, 5.0, 6.33], [8.44, 3.85, 5.29], [4.18, 0.68, 3.95], [4.96, 5.79, 3.78], [8.5, 5.71, 10.56], [4.67, 6.66, 8.8], [3.3, 4.11, 8.52], [0.73, 5.29, 8.42], [6.48, 4.2, 8.99], [8.87, 8.93, 4.27], [6.05, 8.21, 2.94], [2.65, 9.71, 10.53], [10.89, 0.19, 0.6], [6.62, 4.0, 0.57], [1.46, 5.38, 3.28], [7.58, 1.37, 6.05], [7.65, 6.86, 5.08], [7.28, 9.85, 7.4], [10.17, 7.78, 2.16], [0.72, 9.6, 3.05]], "Zr": [[8.16, 7.59, 2.86], [5.05, 3.64, 7.66], [0.67, 7.43, 3.44], [1.27, 1.83, 0.51], [3.94, 0.28, 10.98], [3.85, 8.51, 9.43], [6.69, 2.53, 10.21], [1.89, 5.58, 0.85], [8.02, 10.45, 5.54], [9.57, 0.98, 10.13], [10.0, 6.01, 9.32], [4.27, 7.44, 2.37], [2.55, 6.01, 8.39], [8.94, 9.25, 8.6], [9.61, 7.56, 5.78], [2.67, 8.3, 6.13], [8.04, 2.1, 4.1], [5.55, 10.35, 3.23], [2.36, 10.75, 3.34]]}}, "density": {"method": "The volume that VASP's r²SCAN+rVV10 gave after the learned potential's quench.", "known_error": "It was 4% from the measured density (root mean square) in 45 oxide glasses and dense films.", "g_per_cm3": 6.13}, "thermal_conductivity": {"method": "Calculated by the harmonic theory of Allen and Feldman, in r²SCAN+rVV10 without spin, by our plane-wave PAW DFT code. That relaxed the cell's atoms again at its volume, to 0.003 eV/Å, and found its force constants by perturbation theory, at 500 eV and Γ. They were interpolated to 4×4×4 wavevectors, with the long-ranged forces of the Born charges. A mode's diffusivity sums its couplings to the others by the heat flux, and we gave that sum's delta function a Gaussian's standard deviation of 1.1 meV, which is four spacings of the lower half of the modes. The modes have Bose–Einstein statistics, and the structure is frozen at every temperature. Anharmonicity, the long free paths of sound waves, any electrons' heat and a film's interfaces are left out.", "known_error": "It usually reads low, and it failed its check on films. For about 55 bulk oxide glasses at room temperature, it gave a median 0.8 of the measured value, and 0.65 to 1.1 for eight in ten. About a quarter of those were measured as diffusivities, which we multiplied by our own heat capacities. For 19 oxide and nitride films the median was 0.8 too, but that range was 0.5 to 1.6, and it predicted the changes between one laboratory's films no better than assuming none. In–Zn and In–Ga–Zn oxides read 0.45 to 0.75, and no oxide of Hf or Zr could be checked. Other temperatures are nearly unchecked, and the cold values can be much lower still, as Si₃N₄'s was at 100 K.", "at_300_k_w_per_m_k": 0.845, "along_x_y_and_z_at_300_k_w_per_m_k": [0.825, 0.878, 0.831], "by_temperature_w_per_m_k": {"100 K": 0.434, "150 K": 0.597, "200 K": 0.711, "250 K": 0.79, "300 K": 0.845, "400 K": 0.911, "500 K": 0.946, "600 K": 0.967}}, "dielectric_response": {"method": "Perturbation theory in r²SCAN+rVV10 by our DFT code, on a shifted 2×2×2 mesh, with the ions' part from the harmonic modes at Γ. One soft mode can dominate that part in a cell.", "known_error": "These weren't themselves checked against measurements. In 356 oxide cells both constants were a median 2% above those of a method in VASP, whose static constant erred by about 25% against measured oxides. That one was 1.6 to 1.8 times too high for five of nine films with much La or Zr, and only 0.4 to 0.6 of the four highest measured constants, those of Nb₂O₅, SrTa₂O₆, LaLuO₃ and a bismuth borate.", "electronic_dielectric_constant": 4.38, "static_dielectric_constant": 22.5, "mean_born_charges_e": {"Hf": 4.95, "La": 4.27, "O": -2.58, "Zr": 5.0}}, "run_times": ["r²SCAN+rVV10 relaxation, perturbation theory with a field and Allen–Feldman sums in our DFT code (97 atoms): 549 s on 16 vCPUs (AMD EPYC)."]}